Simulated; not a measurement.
{"formula": "KCr2Te4", "space_group": "P2/m", "property": "magnetic ground state among collinear orders", "method": {"name": "r²SCAN+rVV10", "program": "dft", "known_error": "On metals of V to Ni other than oxides and halides in our tests, it told rightly whether a magnet has a net moment or is an antiferromagnet in 82 of 96, made strong magnets' net moments 14% too large on average, and gave moments to 13 of 22 that have no magnetic order. Its competing phases and elements may have used any of our builds. Put on one zero, their energies agreed within 0.13 meV per atom in nine of ten, but about one magnetic run in fifty ended in another state."}, "notes": ["The moments are spins alone, and a site's is that within a sphere whose radius is about 0.4 of its atom's shortest bond.", "A label such as Cr1 counts that element's sites, in the structure's order.", "The values with spin–orbit coupling rest on a further run, with no atom moved and the spins started along c. All the others leave it out.", "The polarisation is averaged over about 0.1 eV.", "Moments that are too large can reverse the polarisation's sign, as they do in iron.", "In our tests, without rVV10, r²SCAN made most magnetic metals' net moments too large, a few by over half. A weak moment can be several times too large, and even a large one may not be real."], "caution": "Some of these results are doubtful; see the notes after them.", "values": {"magnetic_order": "ferromagnetic", "kind_of_order_is_decided_in_this_method": false, "net_moment_μB_per_formula_unit": 5.55, "magnetisation_T": 0.29, "site_moments_μB": {"Cr1": 3.08, "Cr2": 3.05, "Te1": -0.17, "Te2": -0.15}, "spin_polarisation_at_fermi_level_percent": 39, "with_spin_orbit": {"sizes_of_spin_moments_μB": {"Cr": 3.07, "Te": 0.16}, "net_spin_moment_μB_per_formula_unit": 5.55}, "without_it_on_the_same_k_points": {"sizes_of_spin_moments_μB": {"Cr": 3.06, "Te": 0.17}, "net_spin_moment_μB_per_formula_unit": 5.5}, "list_of_orders": [{"order": "parallel spins", "energy_meV_per_magnetic_atom": 0}, {"order": "spins opposed in none of the Cr1–Cr2 pairs at 3.84 Å, none of the Cr2–Cr2 pairs at 3.89 Å and all of the Cr1–Cr1 pairs at 8.51 Å", "energy_meV_per_magnetic_atom": 0.7}, {"order": "spins opposed in half of the Cr1–Cr2 pairs at 3.84 Å, none of the Cr2–Cr2 pairs at 3.89 Å and all of the Cr1–Cr1 pairs at 8.51 Å", "energy_meV_per_magnetic_atom": 14.9}, {"order": "spins opposed in all of the Cr1–Cr2 pairs at 3.84 Å, none of the Cr2–Cr2 pairs at 3.89 Å and all of the Cr1–Cr1 pairs at 8.51 Å", "energy_meV_per_magnetic_atom": 39}]}, "structure": {"cell": {"a": 6.618, "b": 3.895, "c": 8.512, "beta": 90.63}, "sites": [["K", "1a", 0, 0, 0], ["Cr", "1c", 0, 0, 0.5], ["Cr", "1h", 0.5, 0.5, 0.5], ["Te", "2m", 0.3401, 0, 0.6862], ["Te", "2n", 0.1636, 0.5, 0.3165]], "relaxed_in": "r²SCAN+rVV10", "starting_structure": "a calculated one, made by putting other elements into a structure from the Materials Project or the Crystallography Open Database and relaxing it with the learned potential PET-OMat"}, "ground_state": {"method": "r²SCAN+rVV10", "program": "dft", "energy_above_hull_meV_per_atom": 13}, "notes_on_the_results": {"notes": ["By their coarse meshes of k-points, the list's energies can be several meV off.", "The crystal lies 13 meV per atom above another structure of this formula, one built by analogy with a form of KCr₂S₄, in space group Pmmn.", "The magnetic order is undecided, since the lowest states are too close to rank with confidence. One of them has opposed spins and no net moment, and the values are for another.", "This is the lowest state found from 12 collinear starts. The list's distances and energies, per Cr, are from rougher runs with fewer k-points, on the structure relaxed from parallel spins. With the full k-points, and relaxed only where that promised a gain, the best other state lies 0.5 meV per Cr higher. The list leaves out further states, from +18.0 up."]}}